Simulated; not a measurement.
{"formula": "GeSi3", "space_group": "P-4m2", "property": "point defect", "of": {"defect": "Al on Ge's site"}, "method": {"name": "r²SCAN supercell at one k-point, searched from several starting structures in PBEsol, corrected for its size, and set against HSE06's band edges, with the energies of the states that are stable or nearly so from a larger supercell of 96 atoms", "program": "VASP 6.6.1, with our DFT code for the band edges and the permittivity, and pydefect 0.10.1 for the correction", "known_error": "Twenty-four acceptors' levels were 0.26 eV from measured ones on average, and mostly too deep; formation energies were 0.5 eV off for Schottky and Frenkel pairs, nearly all in halides, and a like calculation of neutral oxygen vacancies was 0.8 eV off; those tests had no larger supercell, with which 21 acceptors' error fell from 0.22 to 0.16 eV."}, "notes": ["Charges from +1 to −1 were calculated, in a supercell of 48 atoms whose images lie 10.3 Å apart. There, at one mean-value k-point, away from Γ, VASP relaxed six defect structures with PBEsol, and then, with r²SCAN, the best at each charge that the defect held. A relaxation stops, often at its first step in the second functional, once it is predicted to gain under 4 meV more in the first or 8 meV in the second, and that gain is counted. One that runs out of steps may have up to 50 meV left. The size correction (after Kumagai and Oba) uses a static permittivity of 12.3.", "Only the nearest neighbours are listed, so longer bonds may be left out."], "structure": {"cell": {"a": 3.885, "c": 5.493}, "sites": [["Ge", "1a", 0, 0, 0], ["Si", "1c", 0.5, 0.5, 0.5], ["Si", "2g", 0, 0.5, 0.2549]], "relaxed_in": "r²SCAN", "starting_structure": "an ordered model of a disordered alloy, made by putting other elements into a structure from the Materials Project or the Crystallography Open Database and relaxing it with the learned potential PET-OMat"}, "values": {"host_band_gap_eV": 0.93, "stable_charges": [0, -1], "transition_levels": [{"charges": "0/-1", "above_valence_band_eV": 0.03, "below_conduction_band_eV": 0.9, "kind": "shallow acceptor"}], "formation_energy_with_fermi_level_at_valence_band_top_eV": {"0": 1.16, "-1": 1.18}, "formation_energy_with_fermi_level_in_mid_gap_eV": 0.72, "growth_for_these_energies": {"favours_the_defect": "most", "chemical_potentials_from_elements_at_0_K_eV": {"Al": 0.0, "Ge": 0.0}, "in_equilibrium_with": ["the phases into which the crystal would decompose, in its place", "elemental Al", "elemental Si"]}}, "ground_state": {"method": "r²SCAN", "program": "our DFT code", "energy_above_hull_meV_per_atom": 8, "magnetic_order": "none"}, "notes_on_the_results": {"notes": ["Aligned by the mean electrostatic potential, HSE06's valence-band top lies 0.23 eV below r²SCAN's, and its conduction-band bottom 0.12 eV above r²SCAN's, whose gap is 0.57 eV with the supercell's settings. Unless it is said below, a deep level stays put while those edges move, so its depth changes by that edge's shift.", "With r²SCAN, VASP also relaxed the states that are stable or nearly so in a larger supercell, of 96 atoms whose images lie 13.5 Å apart, and corrected them likewise. That changed their energies by −0.02 eV at −1. The results include those changes, while the structures and any other state's energy are the first cell's. Counting from the valence-band top, the first cell alone gave (0/−1) shallow, about 0.027 eV from the valence-band top by a hydrogen-like model.", "The level (0/−1) is shallow: no deeper state of its hole was found by a search that began in PBEsol, and a hydrogen-like model with a calculated band mass of 0.31 free-electron masses binds it by roughly 0.027 eV.", "At a charge of −1, it has 4 Si at 2.41 Å, where Ge had 4 Si at 2.39 Å.", "These energies put the crystal 8 meV per atom above its competing phases of other formulas, which is within the functional's error, so it is taken as level with them, which narrows the chemical potentials' range or fixes them.", "The remaining notes are on the crystal's structure and ground state.", "At its size, the gap in r²SCAN is typically 20 to 40% too narrow, by our tests, and can be under half the real one."]}, "run_times": {"this_property": ["Our DFT code, r²SCAN single point (4 atoms, 108 k-points): 3 s on 4 vCPUs (AMD EPYC).", "Our DFT code, HSE06 single point with band energies (4 atoms, 245 k-points, bands at 4 k-points): 32 s on 16 vCPUs (AMD EPYC).", "Our DFT code, r²SCAN single point with band energies (4 atoms, 216 k-points, bands at 4 k-points): 5 s on 4 vCPUs (AMD EPYC).", "Our DFT code, r²SCAN DFPT Γ-point phonons, permittivity and Born charges with their ground state (4 atoms, 256 k-points, 1,372-point k-mesh for the density and further k-points of its own for the field's response): 28 s on 4 vCPUs (AMD EPYC).", "pydefect, finite-size charge corrections, 6 runs: 2 to 3 s each on 4 vCPUs (AMD EPYC), summing to 13 s.", "Its runs, timed or not, include those on the perfect crystal, and any on an element, but not those behind its hull of competing phases."]}}